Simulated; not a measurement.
{"formula": "BeSiAsP", "space_group": "I2_12_12_1", "property": "point defect", "of": {"defect": "Li on Be's site"}, "method": {"name": "r²SCAN supercell at one k-point, searched from several starting structures in PBEsol, corrected for its size, and set against HSE06's band edges", "program": "VASP 6.6.1, with our DFT code for the band edges and the permittivity, and pydefect 0.10.1 for the correction", "known_error": "Twenty-four acceptors' levels were 0.26 eV from measured ones on average, and mostly too deep; formation energies were 0.5 eV off for Schottky and Frenkel pairs, nearly all in halides, and a like calculation of neutral oxygen vacancies was 0.8 eV off."}, "notes": ["Charges from +1 to −1 were calculated, in a supercell of 48 atoms whose images lie 9.8 Å apart. There, at one mean-value k-point, away from Γ, VASP relaxed eight defect structures with PBEsol, and then, with r²SCAN, the best at each charge that the defect held. A relaxation stops, often at its first step in the second functional, once it is predicted to gain under 4 meV more in the first or 8 meV in the second, and that gain is counted. One that runs out of steps may have up to 50 meV left. The size correction (after Kumagai and Oba) uses a static permittivity of 10.1 to 10.5 by axis.", "Only the nearest neighbours are listed, so longer bonds may be left out.", "The remaining notes are on the crystal's structure and ground state.", "The gap in r²SCAN is typically 20 to 30% too narrow, by our tests."], "caution": "Some of these results are doubtful; see the notes after them.", "values": {"host_band_gap_eV": 1.53, "stable_charges": [0, -1], "transition_levels": [{"charges": "0/-1", "above_valence_band_eV": 0.07, "below_conduction_band_eV": 1.46, "kind": "shallow acceptor"}], "formation_energy_with_fermi_level_at_valence_band_top_eV": {"0": 1.69, "-1": 1.75}, "formation_energy_with_fermi_level_in_mid_gap_eV": 0.99, "growth_for_these_energies": {"favours_the_defect": "most", "chemical_potentials_from_elements_at_0_K_eV": {"Li": -1.17, "Be": -0.82}, "in_equilibrium_with": ["the phases into which the crystal would decompose, in its place", "solid BeSiAs₂ from the Materials Project", "solid SiAs (structure by analogy)", "solid Li₃Si₃As₇ (structure by analogy)", "solid Li₂SiAs₂ from our own calculations"]}}, "structure": {"cell": {"a": 5.221, "b": 5.233, "c": 10.416}, "sites": [["Be", "4c", 0, 0.25, 0.119], ["Si", "4c", 0, 0.25, 0.6213], ["As", "4a", 0.7692, 0, 0.25], ["P", "4b", 0.25, 0.0107, 0]], "relaxed_in": "r²SCAN", "starting_structure": "a calculated one from the Open Quantum Materials Database"}, "ground_state": {"method": "r²SCAN", "program": "our DFT code", "energy_above_hull_meV_per_atom": 8, "magnetic_order": "none"}, "notes_on_the_results": {"notes": ["Aligned by the mean electrostatic potential, HSE06's valence-band top lies 0.27 eV below r²SCAN's, and its conduction-band bottom 0.09 eV above r²SCAN's, whose gap is 1.17 eV with the supercell's settings. Unless it is said below, a deep level stays put while those edges move, so its depth changes by that edge's shift.", "The level (0/−1) is shallow: no deeper state of its hole was found by a search that began in PBEsol, and a hydrogen-like model with a calculated band mass of 0.5 free-electron masses binds it by roughly 0.065 eV.", "At a charge of −1, it has 2 P at 2.33 Å and 2 As at 2.37 Å, where Be had 2 P at 2.19 Å and 2 As at 2.24 Å.", "These energies put the crystal 8 meV per atom above its competing phases of other formulas, which is within the functional's error, so it is taken as level with them, which narrows the chemical potentials' range or fixes them.", "Another form of this crystal is 5 meV per atom lower, so this one may be unstable to a distortion that this supercell can't hold."]}, "run_times": {"this_property": ["Our DFT code, r²SCAN single point (8 atoms, 72 k-points): 6 s on 4 vCPUs (AMD EPYC).", "Our DFT code, HSE06 single point with band energies, 2 runs (8 atoms, 5×5×5 k-mesh): 47 s (bands at 2 k-points) and 49 s (bands at 1 k-point) on 16 vCPUs (AMD EPYC).", "Our DFT code, r²SCAN single point with band energies (8 atoms, 128 k-points, bands at 4 k-points): 9 s on 4 vCPUs (AMD EPYC).", "Our DFT code, r²SCAN DFPT Γ-point phonons, permittivity and Born charges with their ground state (8 atoms, 144 k-points, 9×9×9 k-mesh for the density and further k-points of its own for the field's response): 36 s on 16 vCPUs (AMD EPYC).", "pydefect, finite-size charge corrections, 7 runs: 1 to 2 s each on 4 vCPUs (AMD EPYC), summing to 13 s.", "Its runs, timed or not, include those on the perfect crystal, and any on an element, but not those behind its hull of competing phases."]}}